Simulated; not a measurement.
{"property": "capture of carriers at a defect's level", "host": "zinc-blende GaP", "formula": "GaP", "space_group": "F-43m", "defect": "Nb on a site of Ga", "symbol": "Nb_Ga", "level": "(+1/0)", "series": ["Capture at the levels of Nb_Ga in zinc-blende GaP", "Capture at the (+1/0) level of Nb_Ga in zinc-blende GaP, alone and with a neighbouring defect", "Capture at the (+1/0) level of defects on a site of Ga in zinc-blende GaP", "Capture at the (+1/0) level of Nb on a cation's site, in several hosts"], "method": "Every value is calculated by DFT, and not measured, in our plane-wave PAW DFT code. Each is under its method's name: the screened hybrid HSE06; DD-r²SCAN, which is r²SCAN with a share of 1/ε∞ = 0.107 of unscreened exact exchange; the middle-range hybrid HISS; or plain r²SCAN, whose gap is too narrow. The cell has 216 sites, on r²SCAN's lattice, with one mean-value k-point and smooth cutoffs centred on 300 eV (HSE06 and HISS) and 360 eV (DD-r²SCAN and r²SCAN). Each charge's start came from a search of many sites, shapes and spins in r²SCAN and HSE06. HSE06 relaxed those starts. To find two states that a downhill path joins, one charge's structure is then given the other charge and relaxed. Each method relaxed both states at those spins, and followed each along the line through the minima, with closed shells kept unpolarised. Lower electronic states were searched for at both minima's structures, and not at the other points. The points take a looser SCF tolerance than the default, which moved a test's energy by under 0.2 meV. Where the carrier leaves its orbital on the defect, the difference of the two curves is extended as a straight line. Levels have Kumagai and Oba's correction (Phys. Rev. B 89, 195205), and count from that method's own band edges. The ions beyond the cell are added, as a second vibration that a point charge displaces, to the relaxation energies, Huang–Rhys factors, light, barriers and cross-sections. Cross-sections follow Alkauskas, Yan and Van de Walle (Phys. Rev. B 90, 075202), on each method's anharmonic curves. All take HSE06's electron–phonon coupling with the bands within 26 meV of the edge, uncorrected for the cell's charge, and a point charge's Sommerfeld factor at HSE06's harmonic mean mass. That analysis is by our own code. There is no spin–orbit coupling, dispersion term, vibrational entropy or narrowing of the gap by vibrations.", "lab_check": {"result": "This kind missed most of the marks that were set before it was compared with measurements. Only its levels passed. The figures are HSE06's, mostly for Si, Ge and GaN, and no gate oxide or silicon nitride was checked.", "levels": "Passed in HSE06 and DD-r²SCAN, and missed in the other two. 55 of 57 were found, and missed by 0.13 eV on average (10% of the gap), and by up to 0.67. DD-r²SCAN's missed by 0.13, HISS's by 0.18 and r²SCAN's by 0.28. Differences within a host missed by 0.14 eV, which is 90% of their mean size, though those over 0.2 eV had the right sign in 93% of pairs. The only three in oxides (Ga₂O₃ and ZnO) were all about 0.4 eV too shallow (34 to 71% of their depth). HSE06's gaps of GaN and AlN are 8% too narrow, and the other hybrids' 5 to 16% too wide. Oxides' gaps may be further off.", "relaxation_energies": "Missed. 20 were too large by 0.17 eV on average (53% of the measured mean), as an offset and not a factor, and the other hybrids' were larger still. In GaN about 0.07 eV of that comes from how the measured ones are defined. Changes within a host were good to 28%, and those over 0.1 eV had the right sign in 96% of pairs. Ten phonon energies were 37% too low, largely as they leave out the ions beyond the cell.", "light": "Missed. All 16 energies were too low, by 0.45 eV on average (17%; DD-r²SCAN's missed by 12% and HISS's by 11%) and by up to 1.3 in ZnO, though changes over 0.2 eV within a host all had the right sign. Ten widths in GaN were within 11% on average, but their order was unreliable.", "cross_sections": "Missed badly. 30 of 44 got a value. The 16 that release under three times their relaxation energy were off by a median factor of 10, and by up to 10⁵. The other 14 were off by a median factor of about 6,000, and by up to 10¹⁰ or more, nearly all too low, as were all 7 at attractive centres.", "barriers": "Missed. The cross-sections' own had a value for only 11, which missed by 0.02 eV on average, or as much as their size. Of the 16 classical barriers on the curves, 8 were under 0.1 eV, and the rest were 0.12 to 2.3 eV. So a high barrier or a small cross-section here doesn't show that the real capture is slow."}, "known_error": "A random sample, of 69 levels of 25 defects, was repeated in HSE06 in a cell about twice as large, at one k-point. In gaps over 2 eV the levels moved by 0.3% of the gap on average, the relaxation energies by 1.5% of their mean and the barriers by 5% of theirs. In narrower gaps those were 1.3%, 7% and 27%, the last mostly in a few cases. Cross-sections typically moved under twofold, but at worst by over 10⁵ (in Ge). By the later, fuller set of those repeats, about one in nine distances between the minima, and one in seven Huang–Rhys factors, moved by 10% or more. Searching 26 crossings in all coordinates changed their barriers by about 20% of their mean, and lowered 5 by over 0.1 eV. In a small cell, VASP's HSE06 repeated 172 sums of the two relaxation energies to 0.3% of their mean in the wider gaps, and to 0.5% in the narrower. In one more it ended in another electronic state, and was 55% higher. A barrier that rests on an extended curve is rough. Searching 47 defects again, with three times the random moves, found a state that was over 0.1 eV lower at 5 of their 154 stable charges (3%), all in oxides.", "definitions": "Q is the mass-weighted distance along the straight line from the higher charge's minimum (x = 0) to the lower's (x = 1). A charge's relaxation energy is its energy at the other's structure above its own minimum. Its phonon energy is from the cell's curvature along Q about that minimum, and its Huang–Rhys factor counts the phonons in its relaxation. A barrier on the curves is the least classical energy at which the two states meet, with the carrier at its band's edge. Tunnelling or a crossing off the line can make a real activation energy far lower, and a repulsive centre's field adds to it. Marcus's is (released − λ)²/4λ, for the mean relaxation energy λ, where the two are within twofold. A capture is inverted if it releases more than the final charge's relaxation energy. Light's energies are vertical ones, between the level and that band's edge. They're given where they lie in the gap and both charges keep the carrier on the defect, and don't show that it glows. A width is at half height, for a Gaussian. It takes one vibration along the line for all those in the cell, and so is narrower than they would give wherever soft and stiff ones both take part. A cross-section is for direct capture by many phonons alone, into one final structure, and is the coefficient over √(3kT/m), with the density-of-states mass. It leaves out capture through excited or hydrogen-like states, other vibrations, Auger capture and light, so a real one can be far larger. The carrier is taken to be in its band, though many oxides trap holes by themselves. A host's atom between the sites, with an empty site beside it, has sometimes just swung aside by about 1 Å, with its bonds whole. A small v is a vacancy.", "notes_with_values_in_HSE06_unless_they_name_another_method": ["Some of these results are doubtful; see the notes after them."], "band_gap_eV": {"HSE06": 2.26, "DD-r²SCAN": 2.35, "HISS": 2.54, "r²SCAN": 1.85}, "level_above_valence_band_eV": {"HSE06": 0.52, "DD-r²SCAN": 0.5, "HISS": 0.57, "r²SCAN": 0.31}, "distance_between_the_minima_u½Å": {"HSE06": 1.14, "DD-r²SCAN": 1.11, "HISS": 1.16, "r²SCAN": 1.07}, "longest_move_of_an_atom_Å": {"HSE06": 0.04, "DD-r²SCAN": 0.04, "HISS": 0.04, "r²SCAN": 0.04}, "part_of_each_relaxation_energy_from_ions_beyond_the_cell_eV": 0.02, "states": [{"charge": 1, "net_spin_μB": 1, "structure_in_HSE06": "One Nb lies on a 4-fold site of Ga, with 4 P at 2.42 Å.", "relaxation_energy_eV": {"HSE06": 0.12, "DD-r²SCAN": 0.12, "HISS": 0.14, "r²SCAN": 0.11}, "phonon_energy_meV": {"HSE06": 25, "DD-r²SCAN": 25, "HISS": 26, "r²SCAN": 24}, "Huang_Rhys_factor": {"HSE06": 4.4, "DD-r²SCAN": 4.3, "HISS": 4.9, "r²SCAN": 3.9}}, {"charge": 0, "net_spin_μB": 2, "structure_in_HSE06": "One Nb lies on a 4-fold site of Ga, with 4 P at 2.44 Å.", "relaxation_energy_eV": {"HSE06": 0.12, "DD-r²SCAN": 0.12, "HISS": 0.14, "r²SCAN": 0.11}, "phonon_energy_meV": {"HSE06": 26, "DD-r²SCAN": 26, "HISS": 27, "r²SCAN": 25}, "Huang_Rhys_factor": {"HSE06": 4.4, "DD-r²SCAN": 4.2, "HISS": 4.8, "r²SCAN": 3.8}}], "electron_capture": {"reaction": "Nb_Ga(+1) + e⁻ → Nb_Ga(0)", "centre": "attractive", "energy_released_eV": {"HSE06": 1.74, "DD-r²SCAN": 1.85, "HISS": 1.98, "r²SCAN": 1.54}, "barrier_on_the_curves_eV": {"HSE06": "over 2.5", "DD-r²SCAN": "over 2.5", "HISS": "over 2.5", "r²SCAN": "over 2.5"}, "Marcus's_barrier_eV": {"HSE06": "over 2.5", "DD-r²SCAN": "over 2.5", "HISS": "over 2.5", "r²SCAN": "over 2.5"}, "emitted_light_eV": {"HSE06": 1.61, "DD-r²SCAN": 1.73, "HISS": 1.83, "r²SCAN": 1.43}, "its_width_at_0_K_eV": {"HSE06": 0.14, "DD-r²SCAN": 0.14, "HISS": 0.16, "r²SCAN": 0.13}, "absorbed_light_that_frees_the_carrier_eV": {"HSE06": 1.86, "DD-r²SCAN": 1.97, "HISS": 2.12, "r²SCAN": 1.65}, "doubts_on_the_cross_section": "In HSE06 the capture releases over three times its relaxation energy, where one vibration gives far too little, and other routes usually take over. An attractive centre often captures much faster through its hydrogen-like states.", "direct_multiphonon_cross_section_at_300_K_cm²": {"HSE06": "under 1e-24", "DD-r²SCAN": "under 1e-24", "HISS": "under 1e-24", "r²SCAN": "under 1e-24"}, "in_HSE06": {"coupling_eV_per_u½Å": 0.0074, "coupling_taken_at": "Nb_Ga(0)", "Sommerfeld_factor_at_300_K": 7.9}}, "hole_capture": {"reaction": "Nb_Ga(0) + h⁺ → Nb_Ga(+1)", "centre": "neutral", "energy_released_eV": {"HSE06": 0.52, "DD-r²SCAN": 0.5, "HISS": 0.57, "r²SCAN": 0.31}, "barrier_rests_on_an_extended_curve_in": "HSE06 and HISS", "Marcus's_barrier_eV": {"HSE06": 0.32, "DD-r²SCAN": 0.3, "HISS": 0.32, "r²SCAN": 0.09}, "emitted_light_eV": {"HSE06": 0.4, "DD-r²SCAN": 0.38, "HISS": 0.43, "r²SCAN": 0.2}, "its_width_at_0_K_eV": {"HSE06": 0.14, "DD-r²SCAN": 0.14, "HISS": 0.15, "r²SCAN": 0.13}, "absorbed_light_that_frees_the_carrier_eV": {"HSE06": 0.64, "DD-r²SCAN": 0.62, "HISS": 0.71, "r²SCAN": 0.42}, "doubts_on_the_cross_section": "In HSE06 the capture releases over three times its relaxation energy, where one vibration gives far too little, and other routes usually take over. The coupling along the line is very weak, as it is where symmetry forbids it, so other vibrations, or a band just past the edge, may carry the capture.", "direct_multiphonon_cross_section_at_300_K_cm²": {"HSE06": 4e-21, "DD-r²SCAN": 5.5e-21, "HISS": 3.5e-21, "r²SCAN": 6.7e-19}, "its_range_among_the_hybrids_in_decades": 0.2, "in_HSE06": {"coupling_eV_per_u½Å": 0.0005, "coupling_taken_at": "Nb_Ga(+1)", "Sommerfeld_factor_at_300_K": 1.0, "coefficient_at_300_K_cm³_per_s": 5.7e-14, "cross_section_cm²": {"150 K": 6.7e-22, "450 K": 1.7e-20}, "its_activation_energy_near_300_K_eV": 0.09}}, "agreement_between_methods": {"the_level_lies": {"in the gap's lower half": "HSE06, DD-r²SCAN, HISS and r²SCAN"}, "the_lower_barrier_on_the_curves_is": {"the hole's": "HSE06, DD-r²SCAN, HISS and r²SCAN"}, "the_electron's_capture_is": {"inverted": "HSE06, DD-r²SCAN, HISS and r²SCAN"}, "the_hole's_capture_is": {"inverted": "HSE06, DD-r²SCAN, HISS and r²SCAN"}, "range_of_λ_among_the_hybrids_as_percent_of_its_mean": 16}, "atoms_in_HSE06": {"orbital_that_takes_the_carrier": "By Löwdin's projections at x = 0.5 and one k-point, which can make like atoms differ, it has 70% on Nb1 (mostly d), and 2% on the half of the atoms that is furthest from the defect.", "bonds_and_near_distances_that_change_most_Å_from_+1_to_0": ["Ga4–P4 2.412 → 2.361", "Ga1–P1 2.412 → 2.361", "Ga3–P3 2.408 → 2.361", "Ga2–P2 2.408 → 2.361", "Ga7–P4 2.386 → 2.361", "Ga5–P3 2.386 → 2.361"], "columns": "atom | place at x = 0, in Å from the defect's middle | move to x = 1, in Å | moments at x = 0 and 1, in μB | Bader charges likewise", "nearest_atoms": ["Nb1 | 0.00 0.00 0.00 | 0.00 0.00 0.00 | 0.77 1.45 | 1.50 1.35", "P1 | 1.38 -1.38 -1.43 | 0.03 -0.03 0.01 | 0.02 0.05 | -1.04 -1.05", "P2 | -1.40 -1.38 1.41 | -0.02 -0.02 -0.01 | 0.02 0.05 | -1.04 -1.05", "P3 | 1.38 1.40 1.41 | 0.02 0.02 -0.01 | 0.02 0.05 | -1.04 -1.05", "P4 | -1.39 1.39 -1.42 | -0.03 0.03 0.01 | 0.02 0.05 | -1.05 -1.05", "Ga1 | 2.74 -2.74 0.02 | 0.00 0.00 -0.03 | 0.00 0.02 | 0.96 0.96", "Ga2 | -2.75 -2.74 -0.04 | 0.00 0.00 0.03 | 0.00 0.02 | 0.96 0.96", "Ga3 | 2.74 2.76 -0.04 | 0.00 0.00 0.03 | 0.00 0.02 | 0.96 0.96", "Ga4 | -2.75 2.75 0.02 | 0.00 0.00 -0.03 | 0.00 0.02 | 0.96 0.96", "Ga5 | 2.75 -0.02 2.76 | -0.01 0.02 -0.02 | 0.01 0.02 | 0.96 0.96", "Ga6 | -0.03 -2.75 -2.78 | 0.02 0.01 0.02 | 0.01 0.02 | 0.96 0.96", "Ga7 | -2.77 -0.02 -2.77 | 0.01 0.02 0.02 | 0.01 0.02 | 0.96 0.96"]}, "curves_in_HSE06": {"columns": "x | Q in u½Å | the cell's energy in eV above its own minimum, of Nb_Ga(+1) | of Nb_Ga(0). Brackets mark a point that the curve leaves out, as one charge's electrons are changing their state there or before it, and a dash one that wasn't obtained.", "points": ["-5.54 | -6.30 | 2.587 | 3.719", "-3.99 | -4.54 | 1.388 | 2.252", "-2.56 | -2.91 | 0.588 | 1.187", "-1.21 | -1.37 | 0.135 | 0.473", "0.00 | 0.00 | 0.000 | 0.100", "0.25 | 0.28 | 0.006 | 0.057", "0.50 | 0.57 | 0.024 | 0.025", "0.75 | 0.85 | 0.055 | 0.006", "1.00 | 1.14 | 0.098 | 0.000", "2.17 | 2.47 | (0.427) | 0.146", "3.35 | 3.81 | – | 0.614", "4.50 | 5.12 | – | 1.416", "5.67 | 6.45 | – | 2.619"]}, "host_crystal": {"primitive_cell_Å": ["2.7260 -2.7260 0.0000", "-2.7260 0.0000 -2.7260", "2.7260 2.7260 0.0000"], "supercell_matrix": [[-3, -6, -3], [-3, 0, 3], [-3, 0, -3]], "nearest_image_Å": 16.4, "means_over_directions_in_r²SCAN": {"optical_permittivity": 9.38, "static_permittivity": 11.4, "mean_longitudinal_optical_phonon_meV": 49}, "masses_of_one_band_and_valley_in_HSE06": {"electron": {"density_of_states": 0.38, "harmonic_mean": 0.3}, "hole": {"density_of_states": 0.66, "harmonic_mean": 0.23}}}, "notes_on_the_results": {"notes_with_values_in_HSE06_unless_they_name_another_method": ["In this host bonds that should be equal can come out slightly unequal. "]}, "run_times": ["HSE06 relaxation and search for lower electronic states in our DFT code, 3 runs (216 atoms): 26 to 85 s each on one H100.", "HSE06 in our DFT code: both charges' relaxations, the points of both curves, and the searches for lower electronic states (216 atoms): 435 s on one H100.", "HSE06 relaxation of the perfect supercell, and band edges in the primitive cell, in our DFT code (216 atoms): 12 s on one H100.", "HSE06 electron–phonon couplings with the band edges in our DFT code (216 atoms): 348 s on one H100.", "DD-r²SCAN in our DFT code: both charges' relaxations, the points of both curves, and the searches for lower electronic states (216 atoms): 426 s on one H100.", "DD-r²SCAN relaxation of the perfect supercell, and band edges in the primitive cell, in our DFT code (216 atoms): 23 s on one H200.", "HISS in our DFT code: both charges' relaxations, the points of both curves, and the searches for lower electronic states (216 atoms): 492 s on one H100.", "HISS relaxation of the perfect supercell, and band edges in the primitive cell, in our DFT code (216 atoms): 26 s on one H100.", "r²SCAN in our DFT code: both charges' relaxations, the points of both curves, and the searches for lower electronic states (216 atoms): 2,634 s on 32 vCPUs (AMD EPYC 9755).", "r²SCAN relaxation of the perfect supercell, and band edges in the primitive cell, in our DFT code (216 atoms): 112 s on 32 vCPUs (Intel Xeon)."]}